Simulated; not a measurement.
{"formula": "YSc4Pt5", "space_group": "P4/mmm", "property": "electric field gradients and quadrupole couplings", "method": {"name": "r²SCAN", "program": "dft", "known_error": "These runs use's own PAW data, which differ from the ground state's."}, "notes": ["The gradients are for atoms at rest. Vzz is the tensor's principal value of largest size. A coupling is the size of eQVzz/h, for the isotope's tabulated quadrupole moment Q (Stone, IAEA, INDC(NDS)-0833, 2021). A site's number counts its element's sites in the structure's order.", "Spin–orbit coupling is left out, which can move the gradients at and beside Pt. In our tests it moved some heavy elements' by next to nothing, and Bi's in Bi₂Se₃ by over half."], "caution": "Some of these results are doubtful; see the notes after them.", "values": {"sites": {"Y": {"Vzz_1e21_V_per_m2": -5.32, "asymmetry": 0.0}, "Sc1": {"Vzz_1e21_V_per_m2": 0.77, "asymmetry": 0.0, "isotope": "45Sc", "quadrupole_coupling_size_MHz": 4.12, "highest_NQR_line_MHz": 0.882}, "Sc2": {"Vzz_1e21_V_per_m2": 1.06, "asymmetry": 0.0, "isotope": "45Sc", "quadrupole_coupling_size_MHz": 5.63, "highest_NQR_line_MHz": 1.21}, "Pt1": {"Vzz_1e21_V_per_m2": -6.91, "asymmetry": 0.0, "Vzz_axis": "along c (towards a neighbouring Pt)"}, "Pt2": {"Vzz_1e21_V_per_m2": -5.55, "asymmetry": 0.0, "Vzz_axis": "along c"}, "Pt3": {"Vzz_1e21_V_per_m2": -7.11, "asymmetry": 0.0, "Vzz_axis": "along c (towards a neighbouring Pt)"}}}, "structure": {"cell": {"a": 3.331, "c": 16.538}, "sites": [["Y", "1a", 0, 0, 0], ["Sc", "2g", 0, 0, 0.2092], ["Sc", "2g", 0, 0, 0.4035], ["Pt", "1d", 0.5, 0.5, 0.5], ["Pt", "2h", 0.5, 0.5, 0.1184], ["Pt", "2h", 0.5, 0.5, 0.3096]], "relaxed_in": "r²SCAN", "starting_structure": "a calculated one from the Alexandria database"}, "ground_state": {"method": "r²SCAN", "program": "dft", "energy_above_hull_meV_per_atom": 29, "magnetic_order": "none"}, "notes_on_the_results": {"notes": ["At Pt1, a coarser mesh of k-points changes the gradient by 7%.", "At Pt3, a coarser mesh of k-points changes the gradient by 7%.", "By Löwdin's projections in the DFT code, Pt1's d orbitals hold 9.04 electrons, and dxy + dx²−y² − (dxz + dyz)/2 − dz² is +0.04, with z along the axis of Vzz; Pt2's d orbitals hold 9.05 electrons, and dxy + dx²−y² − (dxz + dyz)/2 − dz² is −0.01, with z along the axis of Vzz; Pt3's d orbitals hold 9.05 electrons, and dxy + dx²−y² − (dxz + dyz)/2 − dz² is +0.03, with z along the axis of Vzz. These counts move charge from anions to cations, so they compare only between sites with like neighbours, and to about 0.03 electron. A positive imbalance makes Vzz more positive, but uneven p orbitals, which aren't counted, often outweigh it.", "The gradient at Pt1, Pt2 and Pt3 is what is left of large parts that cancel.", "At Y, Sc1 and Sc2, a coarser mesh of k-points may change the gradient by up to a quarter, or by 0.04 × 10²¹ V/m² where it is small.", "We haven't compared a gradient at Pt1, Pt2 and Pt3 with measurement, so the known error doesn't cover it."]}, "run_times": {"this_property": ["r²SCAN single point with electric field gradients (10 atoms, 2,166 k-points): 2.0 min on 4 vCPUs (Intel Xeon).", "r²SCAN single point with electric field gradients on a coarser k-mesh as a check (10 atoms, 1,024 k-points): 69 s on 4 vCPUs (Intel Xeon).", "r²SCAN single point (10 atoms, 484 k-points): 31 s on 4 vCPUs (AMD EPYC).", "Together these used 15 vCPU-minutes."]}}